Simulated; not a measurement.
{"material": "monolayer BiOBr on TiS₂", "family": "contacts to monolayer semiconductors", "design": {"channel": "BiOBr", "contact": "TiS2", "face": null}, "system": "monolayer BiOBr on TiS₂", "channel": "BiOBr", "contact": "TiS₂", "contact_structure": "1T", "contact_face": "(0001)", "method": "One unstrained sheet on a slab of the contact, relaxed in r²SCAN+rVV10 by our DFT code, with 0.1 eV of Gaussian smearing, from a structure that the learned potential PET-MAD had chosen and relaxed. The Fermi level and the electrostatic potential are from r²SCAN+rVV10 single points in our DFT code. The work of separation is from r²SCAN+rVV10 single points on the whole and its two parts, in our DFT code. The free sheet's HSE06 band edges, from our DFT code, with spin–orbit shifts from HSE06 runs with and without the coupling in our DFT code, are placed by the electrostatic potential at the sheet's innermost atoms. The values are the cells' weighted mean. The check against measurements used spin–orbit shifts from r²SCAN+rVV10 in VASP, and wasn't repeated with the shifts that are used here.", "check_against_measurements": {"summary": "Against published spectra of 18 monolayers on clean conductors (such as those of Bruix et al.), hole barriers were 0.20 eV off (root mean square, and 0.64 at worst), and the change from one channel to another 0.13 eV off, while three monolayer transistors' electron barriers (Xing et al. and Liu et al.) were 0.16 to 0.63 eV under the calculated ones. The change from one contact to another is much less sure: in those spectra it was 0.23 eV off, no better than predicting no change (0.20), and in devices, mostly of thicker flakes that were calculated as one sheet, it was 0.34 eV off against 0.42, a gain that rests on one laboratory's series, with only 5 of 14 large calculated changes measured at half their size or more. One more measured contact gave no result, as its relaxation didn't settle. A later comparison, with one spectrum each of MoSSe, WSSe, PtTe₂, phosphorene, arsenene and PbI₂ (such as that of Sakano et al.), was worse: their hole barriers were 0.38 eV off (0.73 for phosphorene), and a change of channel 0.41 eV, against 0.73 for predicting none. Beyond those, only the dichalcogenides of Mo and W, PtSe₂, InSe and GaSe were compared. The other properties, the metallic compounds and most of the other contacts weren't.", "properties": {"electron barrier": {"bar": "missed, with an error of 0.23 eV in a change of contact in spectra, against 0.20 for predicting no change, though it met the bar in devices and, over all the spectra, for a change of channel", "least_change_taken_as_resolved": "0.45 eV"}, "hole barrier": {"bar": "missed, with an error of 0.23 eV in a change of contact in spectra, against 0.20 for predicting no change, though it met the bar in devices and, over all the spectra, for a change of channel", "least_change_taken_as_resolved": "0.45 eV"}}, "failed": {"a barrier's change between two contacts, against spectra": "an error in a change of 0.23 eV, against a bar of 0.40 and 0.20 for predicting no change, though it beat that against devices"}}, "limits": "This is an ideal, clean and static contact to an undoped sheet, unlike a metal that is evaporated straight onto one. The free sheet's edges are moved rigidly, which leaves out the contact's screening of the gap and the mixing of their states. Barriers read from transistors can be far lower. Only pure Fe, Co and Ni have spin, and no charge density wave is looked for, though a contact's free top layer can relax into one. The sheet can shift one thin slab's work function by up to about 0.3 eV.", "definitions": "The electron barrier is the sheet's conduction edge less the Fermi level, and the hole barrier the Fermi level less its valence edge. The spacing is between the two facing planes of atoms. The work of separation parts the two without letting either relax.", "free_sheet": {"structure": "matlockite type", "lattice_A": [3.898, 3.898], "ionisation_energy_eV": 7.879, "electron_affinity_eV": 4.886}, "values": {"electron_barrier_eV": 0.945, "hole_barrier_eV": 2.048, "work_function_of_slab_underside_eV": 5.973, "vacuum_level_change_on_adding_sheet_eV": -0.116, "rigid_work_of_separation_J_per_m2": 0.22, "spacing_between_outer_planes_A": 3.316}, "cells": [{"contact_thickness": "2 layers", "contact_strains": [0.0224, -0.0162], "area_A2": 151.98, "weight": 1, "values": {"electron_barrier_eV": 0.945, "hole_barrier_eV": 2.048, "work_function_of_slab_underside_eV": 5.973, "vacuum_level_change_on_adding_sheet_eV": -0.116, "rigid_work_of_separation_J_per_m2": 0.22, "spacing_between_outer_planes_A": 3.316}, "largest_force_eV_per_A": 0.01, "structure_from_learned_potential": {"cell_A": [[3.898, 11.695, 0.0], [-11.695, 3.898, 0.0], [0.0, 0.0, 31.789]], "symbols": ["Bi", "Br", "Bi", "O", "O", "Br", "Bi", "Br", "Bi", "O", "O", "Br", "Bi", "Br", "Bi", "O", "O", "Br", "Bi", "Br", "Bi", "O", "O", "Br", "Bi", "Br", "Bi", "O", "O", "Br", "Bi", "Br", "Bi", "O", "O", "Br", "Bi", "Br", "Bi", "O", "O", "Br", "Bi", "Br", "Bi", "O", "O", "Br", "Bi", "Br", "Bi", "O", "O", "Br", "Bi", "Br", "Bi", "O", "O", "Br", "S", "S", "S", "S", "S", "S", "S", "S", "S", "S", "S", "S", "S", "S", "S", "Ti", "Ti", "Ti", "Ti", "Ti", "Ti", "Ti", "Ti", "Ti", "Ti", "Ti", "Ti", "Ti", "Ti", "Ti", "S", "S", "S", "S", "S", "S", "S", "S", "S", "S", "S", "S", "S", "S", "S", "S", "S", "S", "S", "S", "S", "S", "S", "S", "S", "S", "S", "S", "S", "S", "Ti", "Ti", "Ti", "Ti", "Ti", "Ti", "Ti", "Ti", "Ti", "Ti", "Ti", "Ti", "Ti", "Ti", "Ti", "S", "S", "S", "S", "S", "S", "S", "S", "S", "S", "S", "S", "S", "S", "S"], "positions_A": [[-15.287, 16.957, 23.177], [-13.339, 18.903, 24.79], [-13.344, 18.906, 20.666], [-15.287, 18.906, 21.923], [-13.34, 16.953, 21.922], [-15.282, 16.962, 19.062], [-15.287, 20.857, 23.174], [-13.341, 22.803, 24.79], [-13.341, 22.801, 20.666], [-15.287, 22.805, 21.92], [-13.339, 20.855, 21.924], [-15.266, 20.857, 19.064], [-15.287, 24.755, 23.171], [-13.342, 26.704, 24.788], [-13.34, 26.697, 20.665], [-15.287, 26.704, 21.917], [-13.338, 24.756, 21.924], [-15.258, 24.768, 19.066], [-11.388, 16.955, 23.171], [-9.441, 18.903, 24.783], [-9.444, 18.904, 20.659], [-11.389, 18.902, 21.92], [-9.442, 16.956, 21.912], [-11.408, 16.931, 19.067], [-11.388, 20.853, 23.174], [-9.44, 22.801, 24.786], [-9.445, 22.803, 20.661], [-11.389, 22.802, 21.923], [-9.441, 20.852, 21.914], [-11.41, 20.848, 19.071], [-11.387, 24.752, 23.176], [-9.44, 26.699, 24.788], [-9.446, 26.703, 20.664], [-11.388, 26.702, 21.925], [-9.441, 24.749, 21.918], [-11.401, 24.758, 19.066], [-7.49, 13.058, 23.169], [-5.546, 15.009, 24.786], [-5.543, 15.002, 20.662], [-7.491, 15.01, 21.913], [-5.54, 13.064, 21.92], [-7.471, 13.085, 19.066], [-7.49, 16.956, 23.167], [-5.546, 18.906, 24.784], [-5.545, 18.902, 20.658], [-7.491, 18.906, 21.91], [-5.541, 16.962, 21.916], [-7.486, 16.978, 19.054], [-7.489, 20.854, 23.167], [-5.544, 22.803, 24.782], [-5.546, 22.801, 20.658], [-7.49, 22.801, 21.911], [-5.541, 20.857, 21.912], [-7.491, 20.852, 19.048], [-7.49, 24.752, 23.169], [-5.543, 26.701, 24.782], [-5.546, 26.7, 20.658], [-7.49, 26.698, 21.916], [-5.542, 24.753, 21.911], [-7.495, 24.727, 19.056], [0.728, 10.275, 15.674], [0.459, 6.89, 15.674], [0.195, 3.507, 15.67], [-0.072, 0.128, 15.67], [-2.135, 12.08, 15.725], [-2.387, 8.702, 15.702], [-2.64, 5.328, 15.684], [-2.9, 1.955, 15.675], [-5.023, 13.908, 15.719], [-5.275, 10.527, 15.734], [-5.53, 7.148, 15.74], [-5.781, 3.768, 15.74], [-8.138, 12.344, 15.675], [-8.406, 8.966, 15.681], [-8.666, 5.593, 15.697], [-1.265, 10.342, 14.296], [-1.524, 6.962, 14.277], [-1.782, 3.58, 14.263], [1.854, 11.892, 14.259], [-4.123, 12.159, 14.335], [-4.384, 8.782, 14.336], [-4.642, 5.406, 14.331], [-4.902, 2.026, 14.321], [-6.987, 13.969, 14.278], [-7.246, 10.59, 14.298], [-7.501, 7.214, 14.308], [-7.761, 3.838, 14.332], [1.588, 8.512, 14.266], [1.327, 5.132, 14.258], [-10.627, 5.651, 14.263], [-0.409, 8.605, 12.869], [-0.663, 5.223, 12.855], [-0.918, 1.839, 12.852], [2.724, 10.152, 12.858], [-3.272, 10.416, 12.914], [-3.538, 7.041, 12.906], [-3.8, 3.665, 12.897], [-0.157, 11.984, 12.884], [-6.103, 12.223, 12.896], [-6.367, 8.847, 12.905], [-6.633, 5.469, 12.914], [-3.002, 13.791, 12.92], [-9.228, 10.672, 12.866], [-9.483, 7.289, 12.87], [-9.739, 3.907, 12.884], [0.78, 10.136, 9.816], [0.52, 6.757, 9.816], [0.26, 3.379, 9.816], [0.0, 0.0, 9.816], [-2.079, 11.955, 9.816], [-2.339, 8.577, 9.816], [-2.599, 5.198, 9.816], [-2.859, 1.819, 9.816], [-4.938, 13.775, 9.816], [-5.198, 10.396, 9.816], [-5.458, 7.017, 9.816], [-5.718, 3.639, 9.816], [-8.057, 12.215, 9.816], [-8.317, 8.836, 9.816], [-8.577, 5.458, 9.816], [-1.213, 10.223, 8.41], [-1.473, 6.844, 8.41], [-1.733, 3.465, 8.41], [1.906, 11.782, 8.41], [-4.072, 12.042, 8.41], [-4.332, 8.663, 8.41], [-4.592, 5.285, 8.41], [-4.851, 1.906, 8.41], [-6.931, 13.861, 8.41], [-7.19, 10.482, 8.41], [-7.45, 7.104, 8.41], [-7.71, 3.725, 8.41], [1.646, 8.403, 8.41], [1.386, 5.025, 8.41], [-10.569, 5.544, 8.41], [-0.346, 8.49, 7.0], [-0.606, 5.111, 7.0], [-0.866, 1.733, 7.0], [2.772, 10.049, 7.0], [-3.205, 10.309, 7.0], [-3.465, 6.931, 7.0], [-3.725, 3.552, 7.0], [-0.087, 11.869, 7.0], [-6.064, 12.129, 7.0], [-6.324, 8.75, 7.0], [-6.584, 5.371, 7.0], [-2.946, 13.688, 7.0], [-9.183, 10.569, 7.0], [-9.443, 7.19, 7.0], [-9.703, 3.812, 7.0]]}, "structure_after_dft": {"cell_A": [[3.898, 11.695, 0.0], [-11.695, 3.898, 0.0], [0.0, 0.0, 31.789]], "symbols": ["Bi", "Br", "Bi", "O", "O", "Br", "Bi", "Br", "Bi", "O", "O", "Br", "Bi", "Br", "Bi", "O", "O", "Br", "Bi", "Br", "Bi", "O", "O", "Br", "Bi", "Br", "Bi", "O", "O", "Br", "Bi", "Br", "Bi", "O", "O", "Br", "Bi", "Br", "Bi", "O", "O", "Br", "Bi", "Br", "Bi", "O", "O", "Br", "Bi", "Br", "Bi", "O", "O", "Br", "Bi", "Br", "Bi", "O", "O", "Br", "S", "S", "S", "S", "S", "S", "S", "S", "S", "S", "S", "S", "S", "S", "S", "Ti", "Ti", "Ti", "Ti", "Ti", "Ti", "Ti", "Ti", "Ti", "Ti", "Ti", "Ti", "Ti", "Ti", "Ti", "S", "S", "S", "S", "S", "S", "S", "S", "S", "S", "S", "S", "S", "S", "S", "S", "S", "S", "S", "S", "S", "S", "S", "S", "S", "S", "S", "S", "S", "S", "Ti", "Ti", "Ti", "Ti", "Ti", "Ti", "Ti", "Ti", "Ti", "Ti", "Ti", "Ti", "Ti", "Ti", "Ti", "S", "S", "S", "S", "S", "S", "S", "S", "S", "S", "S", "S", "S", "S", "S"], "positions_A": [[-15.288, 16.956, 23.087], [-13.337, 18.903, 24.675], [-13.342, 18.907, 20.581], [-15.288, 18.905, 21.836], [-13.341, 16.952, 21.836], [-15.283, 16.957, 18.995], [-15.288, 20.855, 23.085], [-13.34, 22.804, 24.675], [-13.338, 22.802, 20.582], [-15.289, 22.804, 21.834], [-13.34, 20.853, 21.838], [-15.267, 20.854, 19.001], [-15.288, 24.753, 23.083], [-13.343, 26.704, 24.674], [-13.336, 26.698, 20.581], [-15.289, 26.703, 21.832], [-13.338, 24.755, 21.837], [-15.264, 24.762, 19.008], [-11.391, 16.956, 23.083], [-9.439, 18.903, 24.671], [-9.438, 18.907, 20.58], [-11.389, 18.903, 21.834], [-9.44, 16.954, 21.828], [-11.41, 16.934, 19.006], [-11.39, 20.853, 23.084], [-9.438, 22.8, 24.673], [-9.44, 22.806, 20.58], [-11.39, 22.803, 21.836], [-9.44, 20.852, 21.83], [-11.412, 20.849, 19.008], [-11.39, 24.751, 23.086], [-9.437, 26.699, 24.674], [-9.443, 26.706, 20.581], [-11.39, 26.702, 21.836], [-9.441, 24.748, 21.833], [-11.403, 24.757, 19.0], [-7.491, 13.055, 23.082], [-5.546, 15.009, 24.673], [-5.541, 15.002, 20.58], [-7.492, 15.008, 21.829], [-5.541, 13.061, 21.834], [-7.475, 13.078, 19.003], [-7.491, 16.954, 23.082], [-5.545, 18.907, 24.672], [-5.544, 18.902, 20.58], [-7.492, 18.905, 21.828], [-5.542, 16.959, 21.831], [-7.486, 16.972, 18.991], [-7.492, 20.854, 23.083], [-5.543, 22.804, 24.67], [-5.544, 22.802, 20.58], [-7.491, 22.801, 21.828], [-5.543, 20.855, 21.828], [-7.496, 20.848, 18.986], [-7.492, 24.754, 23.083], [-5.542, 26.701, 24.67], [-5.542, 26.702, 20.581], [-7.491, 26.699, 21.831], [-5.543, 24.752, 21.828], [-7.504, 24.729, 18.994], [0.757, 10.221, 15.657], [0.488, 6.84, 15.66], [0.22, 3.456, 15.66], [-0.048, 0.073, 15.657], [-2.106, 12.029, 15.711], [-2.357, 8.649, 15.69], [-2.613, 5.275, 15.668], [-2.875, 1.902, 15.657], [-5.0, 13.858, 15.704], [-5.252, 10.476, 15.719], [-5.503, 7.095, 15.726], [-5.754, 3.714, 15.724], [-8.113, 12.29, 15.656], [-8.379, 8.917, 15.666], [-8.641, 5.542, 15.684], [-1.244, 10.29, 14.285], [-1.504, 6.91, 14.265], [-1.766, 3.53, 14.251], [1.87, 11.844, 14.245], [-4.104, 12.111, 14.324], [-4.363, 8.735, 14.321], [-4.623, 5.356, 14.313], [-4.884, 1.976, 14.3], [-6.97, 13.924, 14.262], [-7.229, 10.548, 14.275], [-7.487, 7.17, 14.297], [-7.745, 3.793, 14.314], [1.608, 8.463, 14.246], [1.346, 5.084, 14.251], [-10.61, 5.606, 14.255], [-0.384, 8.553, 12.862], [-0.636, 5.172, 12.852], [-0.891, 1.791, 12.848], [2.75, 10.104, 12.849], [-3.245, 10.367, 12.91], [-3.511, 6.991, 12.901], [-3.773, 3.614, 12.888], [-0.132, 11.932, 12.876], [-6.075, 12.175, 12.888], [-6.34, 8.796, 12.899], [-6.608, 5.421, 12.908], [-2.978, 13.741, 12.912], [-9.204, 10.621, 12.856], [-9.459, 7.24, 12.866], [-9.715, 3.859, 12.877], [0.78, 10.136, 9.937], [0.52, 6.757, 9.937], [0.26, 3.379, 9.937], [0.0, 0.0, 9.937], [-2.079, 11.955, 9.937], [-2.339, 8.577, 9.937], [-2.599, 5.198, 9.937], [-2.859, 1.819, 9.937], [-4.938, 13.775, 9.937], [-5.198, 10.396, 9.937], [-5.458, 7.017, 9.937], [-5.718, 3.639, 9.937], [-8.057, 12.215, 9.937], [-8.317, 8.836, 9.937], [-8.577, 5.458, 9.937], [-1.213, 10.223, 8.535], [-1.473, 6.844, 8.535], [-1.733, 3.465, 8.535], [1.906, 11.782, 8.535], [-4.072, 12.042, 8.535], [-4.332, 8.663, 8.535], [-4.592, 5.285, 8.535], [-4.851, 1.906, 8.535], [-6.931, 13.861, 8.535], [-7.19, 10.482, 8.535], [-7.45, 7.104, 8.535], [-7.71, 3.725, 8.535], [1.646, 8.403, 8.535], [1.386, 5.025, 8.535], [-10.569, 5.544, 8.535], [-0.346, 8.49, 7.131], [-0.606, 5.111, 7.131], [-0.866, 1.733, 7.131], [2.772, 10.049, 7.131], [-3.205, 10.309, 7.131], [-3.465, 6.931, 7.131], [-3.725, 3.552, 7.131], [-0.087, 11.869, 7.131], [-6.064, 12.129, 7.131], [-6.324, 8.75, 7.131], [-6.584, 5.371, 7.131], [-2.946, 13.688, 7.131], [-9.183, 10.569, 7.131], [-9.443, 7.19, 7.131], [-9.703, 3.812, 7.131]]}}], "run_times": ["starting structure from the learned potential PET-MAD (150 atoms): 50 s on 16 vCPUs (AMD EPYC).", "r²SCAN+rVV10 relaxation in our DFT code (150 atoms): 599 s on 60 vCPUs (AMD EPYC).", "r²SCAN+rVV10 single point in our DFT code (150 atoms): 204 s on 60 vCPUs (AMD EPYC).", "r²SCAN+rVV10 single points on the whole and its two parts in our DFT code (150 atoms): 166 s on 60 vCPUs (AMD EPYC).", "HSE06 run on the free sheet of BiOBr for its spin–orbit shifts, without the coupling, started from r²SCAN, in our DFT code (6 atoms): 557 s on 16 vCPUs (Intel Xeon).", "HSE06 run on the free sheet of BiOBr for its spin–orbit shifts, with the coupling, started from r²SCAN, in our DFT code (6 atoms): 3,389 s on 16 vCPUs (Intel Xeon)."]}